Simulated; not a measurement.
{"formula": "TmHfF7", "space_group": "P2_1", "property": "band gap", "method": {"name": "HSE06, without phonons or spin–orbit coupling, but for the values that name the coupling", "program": "our DFT code"}, "notes": ["Real 4f levels can lie within the gap, and absorb light below it.", "Coordinates of k are in the reciprocal axes of the conventional cell.", "The remaining notes are on the crystal's structure and ground state.", "Tm is calculated as trivalent, with its 4f electrons held in the core, so their moment and levels are left out. Its PAW file is pslibrary's, regenerated with an added f projector that was set by agreement with VASP.", "Tm's empty 4f level may really lie below the conduction band, and narrow the gap.", "The ground state's values with spin–orbit coupling are our DFT code's without it, plus the changes that VASP finds in r²SCAN, since our DFT code can't add it with our PAW files that hold 4f electrons in the core."], "values": {"band_gap_eV": 9.18, "gap_type": "indirect, but nearly direct", "valence_top_at": "zone-boundary point k = (0.5, 0, −0.5)", "conduction_bottom_at": "Γ", "least_direct_gap_eV": 9.2, "least_direct_gap_at": "Γ", "band_gap_with_spin_orbit_eV": 9.1, "least_direct_gap_with_spin_orbit_eV": 9.12}, "structure": {"cell": {"a": 5.931, "b": 5.696, "c": 8.101, "beta": 103.18}, "sites": [["Tm", "2a", 0.151, 0, 0.187], ["Hf", "2a", 0.3172, 0.9939, 0.7264], ["F", "2a", 0.0296, 0.284, 0.0141], ["F", "2a", 0.07, 0.2378, 0.7077], ["F", "2a", 0.0975, 0.7221, 0.7091], ["F", "2a", 0.2673, -0.0016, 0.4745], ["F", "2a", 0.3646, 0.9934, 0.9783], ["F", "2a", 0.4321, 0.2546, 0.2629], ["F", "2a", 0.4271, 0.7318, 0.2541]], "relaxed_in": "r²SCAN", "starting_structure": "a calculated one from the Materials Project"}, "ground_state": {"method": "r²SCAN", "program": "our DFT code", "energy_above_hull_meV_per_atom": 12, "band_gap_eV": 7.6, "band_gap_with_spin_orbit_eV": 7.51, "magnetic_order_without_4f_moments": "none"}, "notes_on_the_results": {"notes": ["The gap with spin–orbit coupling is HSE06's, less the 0.08 eV that the coupling takes from the gap in VASP's r²SCAN on this structure. That is only an estimate. The least direct gap with it is estimated in the same way. The coupling can't be added in our DFT code, since our PAW files with 4f electrons in the core are only scalar-relativistic."], "on_the_method": {"known_error": "In our tests on 19 halides to which it gave over 6 eV, HSE06 was 2 eV narrower than the measured gap on average."}}, "run_times": {"this_property": ["Our DFT code, HSE06 single point with band energies (18 atoms, 24 k-points, bands at 5 k-points): 2.7 min on 16 vCPUs (Intel Xeon)."]}}